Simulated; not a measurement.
{"formula": "Cs2SnI6", "space_group": "Fm-3m", "property": "the gap and the moments in a hybrid functional", "method": {"name": "a hybrid functional, starting from the crystal as relaxed in r²SCAN+rVV10", "program": "dft", "settings": {"hybrid": "PBE0"}, "run_in": "PBE0", "as_run": ["The DFT code calculated the crystal as relaxed in r²SCAN+rVV10, with no atom moved, in PBE0, which has 25% exact exchange at every range, with the rest of exchange and correlation from PBE."], "in_general": "Bands and any moments are made self-consistent in the hybrid from the ground state's magnetic order, with atoms held and without spin–orbit coupling. The less a crystal screens, the more exact exchange it needs. In our tests against 125 nonmagnetic solids' measured gaps, HSE06 was mostly nearer where PBE0 gave under 5 eV, which averaged 0.5 too wide. PBE0 was nearer above. Beyond 6.5 eV both fell short. The DFT code gives the levels and the moments, and our own scripts find the band edges among them.", "caveats": ["Spin–orbit coupling, which is left out, may narrow this gap. In our tests on 207 iodides, pooled over methods from PBE and r²SCAN to hybrids and G₀W₀, it took 0.2 eV off the gap in the median, and up to 0.5."]}, "notes": ["The DFT code calculated the crystal as relaxed in r²SCAN+rVV10, with no atom moved, in PBE0, which has 25% exact exchange at every range, with the rest of exchange and correlation from PBE."], "values": {"band_gap_by_PBE0_in_eV": 1.43}, "structure": {"cell": {"a": 11.613}, "sites": [["Cs", "8c", 0.25, 0.25, 0.25], ["Sn", "4a", 0, 0, 0], ["I", "24e", 0.2474, 0, 0]], "relaxed_in": "r²SCAN+rVV10", "starting_structure": "a measured one from the Crystallography Open Database"}, "notes_on_the_results": {"notes": ["Band gap (PBE0): 1.43 eV, direct, at Γ. Spin–orbit coupling, which is left out, may narrow this gap. In our tests on 207 iodides, pooled over methods from PBE and r²SCAN to hybrids and G₀W₀, it took 0.2 eV off the gap in the median, and up to 0.5. r²SCAN+rVV10's own gap is 0.26 eV, and direct."]}, "run_times": {"this_calculation": ["PBE0 single point (9 atoms, 4×4×4 k-mesh): 27 s on 16 vCPUs (Intel Xeon).", "PBE0 single point with band energies (9 atoms, 4×4×4 k-mesh, bands at 2 k-points): 74 s on 16 vCPUs (Intel Xeon).", "Together these used 27 vCPU-minutes."]}}